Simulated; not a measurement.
{"film": "organosilicate glass (SiCOH) with two methyl groups to three Si", "guest": "V", "charge": "+1", "method": "Plane-wave PAW DFT in our DFT code, at Γ, in fixed periodic cells with one added atom of the guest. Many starts were proposed by a learned potential, and r²SCAN found every structure here, with a cutoff of 330 eV, coarse grids and a held total spin. Energies are single points at those structures, with a free spin and the program's search for lower electronic states, in r²SCAN, r²SCAN+rVV10 and PBEsol at 570 eV, and in HSE06 and DD-PBE0 at 510 eV. (The cutoffs are smooth, and the program's warnings quote their upper ends, 10% higher.) Another method may prefer another site, spin or path than r²SCAN's. DD-PBE0 is PBE0 with 1/ε∞ of exact exchange, here 0.48. A full shell with a wide gap was tested for a magnetic state only in r²SCAN. There is no spin–orbit coupling, and no thermal or zero-point term. A cell's highest filled and lowest empty Kohn–Sham levels are given where they lie at the guest, shifted for its images, which can put them outside the gap.", "cells": "The film is modelled by 5 periodic cells, with no surface, which were chosen from 12 for a low energy and a wide gap. Each was built from chosen groups, with no dangling bond, by Wooten, Winer and Weaire's bond switching on our own rough springs, at a chosen 1.45 g/cm³, so its chemistry is assumed, and a deposited film has more defects. The learned potential PET-MAD-S 1.6 then relaxed each, with or without a brief anneal, and kept whichever of 50 or more local disturbances lowered it, and r²SCAN+rVV10 relaxed it to zero stress. This record uses 4 of them.", "check_against_measurements": "This film and charge haven't been checked. In the method's main check, which it missed, singly charged ions' barriers in SiO₂ and As₂Se₃ were about a quarter too low. Six looser comparisons were from 56% too low to 31% too high, and four disputed or doubtful measurements were missed by factors of 2 to 9.", "known_errors": "Cells' barriers scatter by a median 21% of their mean. A missed chain leaves a barrier too high, and a missed site too low. Searched twice as hard from another seed, 11 barriers under 2.8 eV moved by a mean of 7% (37% at worst). Higher ones are usually too high: 11 moved by a mean of 12% (39% at worst), mostly downwards. The RPA, at r²SCAN's structures, differed from 113 full shells' barriers by a mean of 4%, and VASP's r²SCAN from 14 barriers by 1%. In cells four times as large, 9 barriers at charge +1 moved by a mean of 1.4%, and 3 other saddles weren't found again. Real films have rarer and deeper traps, and other defects, than a few small cells do.", "film_alone": {"atoms_in_a_cell": {"Si": 27, "C": 18, "O": 45, "H": 54}, "density_g_per_cm3": 1.6, "r²SCAN_permittivity_at_Γ_as_a_median_of_three_cells": {"static": 3.08, "optical": 2.09}, "gap_at_Γ_eV": {"r²SCAN": 6.3, "r²SCAN+rVV10": 6.16, "PBEsol": 5.66, "HSE06": 7.13, "DD-PBE0": 9.95}}, "definitions": "A cell's barrier is the highest top on the lowest chain of hops found that takes the guest from its lowest site to a site at least 10 Å away, and counts from the lowest site. The search, in r²SCAN, pulled the guest from the low sites in many directions, ran elastic bands between some of them, converged the saddles that mattered, and relaxed to both sides of each. The other methods were run only at the first site and r²SCAN's one or two highest tops, so they can miss their own highest. It's that atom's own barrier, with no field and no other defect. The charge is the whole cell's, and the barrier has no correction for its images. The film's strain energy is that of its atoms as they stand, with the guest taken away, over the untouched film. Its lasting change compares the last site with the first, each emptied and relaxed. Two of the film's atoms count as bonded up to 0.33 Å over their covalent radii's sum, unless both are Si, Ge, B or P and they share two or more N, O or C neighbours. A bond is listed as broken or made only if their distance also changes by over 0.5 Å, and a metal's contacts with metals, Si or Ge aren't listed.", "this_charge's_mean_energy_over_the_stablest_at_mid-gap_eV": {"r²SCAN": 0.0, "HSE06": 0.0}, "mean_barrier_eV": {"r²SCAN": 1.03, "r²SCAN+rVV10": 1.08, "PBEsol": 1.15, "HSE06": 0.96, "DD-PBE0": 0.92}, "methods_spread_percent_of_r²SCAN's": 22, "methods_agree_on_the_cells'_order": false, "rates": {"about": "log₁₀ of the rate a second of such a move, from each method's mean barrier, with an assumed prefactor of 10¹³ a second, no field, and the film and the charge unchanged. An error of 0.2 eV is 1.5 powers of ten at 400 °C.", "100 °C": {"r²SCAN": -0.9, "r²SCAN+rVV10": -1.6, "PBEsol": -2.5, "HSE06": 0.0, "DD-PBE0": 0.6, "r²SCAN's_slowest_and_fastest_cells": [-2.7, 0.4]}, "400 °C": {"r²SCAN": 5.3, "r²SCAN+rVV10": 4.9, "PBEsol": 4.4, "HSE06": 5.8, "DD-PBE0": 6.1, "r²SCAN's_slowest_and_fastest_cells": [4.3, 6.0]}}, "by_cell": {"cell 1": {"search": "384 pulls and 26 bands met 266 sites and 35 converged saddles, in 17,939 force calls, of which the last 4,540 gained little or nothing.", "barrier_eV": {"r²SCAN": 1.1, "r²SCAN+rVV10": 1.15, "PBEsol": 1.14, "HSE06": 1.01, "DD-PBE0": 1.02}, "r²SCAN": {"lowest_site": {"film's_bonds_changed": "none", "neighbours_Å": "H 2.20, O 2.22, O 2.22, O 2.25, H 2.28", "guest's_Bader_charge_e": 0.96, "cell's_moment_μB": 4.0, "guest's_Hirshfeld_moment_μB": 3.46, "highest_filled_level": {"over_the_film's_valence_edge_eV": 3.27, "share_on_the_guest": 0.77}, "film's_strain_energy_eV": 0.66, "atoms_within_3.6_Å_of_the_guest_xyz": "H 1.07 1.92 0.11; O 1.44 -1.14 1.25; O -0.59 -1.91 -0.98; O -1.58 0.31 -1.56; H -0.55 1.99 0.97; C 0.50 2.34 0.97; O -0.80 -1.02 2.48; Si -1.19 -1.12 -2.31; H 0.97 2.02 1.90; Si 0.40 -2.06 2.19; H 3.16 0.81 -0.42; Si 3.05 -1.29 0.82; Si -0.25 -3.44 -0.39; Si -2.03 1.75 -2.21; O -0.03 -0.80 -3.38; O -0.14 -3.25 1.22; O -0.71 2.65 -2.26"}, "highest_top": {"distance_from_the_lowest_site_Å": 7.9, "film's_bonds_changed_since_then": "none", "neighbours_Å": "O 2.16, H 2.27, H 2.28, O 2.29, H 2.32", "guest's_Bader_charge_e": 0.94, "cell's_moment_μB": 4.0, "guest's_Hirshfeld_moment_μB": 3.53, "highest_filled_level": {"over_the_film's_valence_edge_eV": 2.7, "share_on_the_guest": 0.82}, "lowest_empty_level": {"over_the_film's_valence_edge_eV": 4.07, "share_on_the_guest": 0.66}, "film's_strain_energy_eV": 0.6, "atoms_within_3.6_Å_of_the_guest_xyz": "O 0.08 -2.14 0.29; H -1.86 -0.18 1.29; H -1.68 1.46 0.50; O 0.85 -1.07 -1.84; H 1.43 1.80 0.32; C -2.29 0.83 1.17; H 2.66 0.49 0.47; C 2.39 1.41 -0.06; H 2.36 1.21 -1.13; Si 0.59 -2.57 -1.21; H -1.05 1.13 -2.47; H 0.42 2.05 -2.10; C -0.06 1.41 -2.84; Si 0.60 -2.76 1.76; Si 0.91 -0.11 -3.22; H -2.28 1.31 2.15; O -0.40 -2.07 2.81; H 2.03 0.65 2.83"}, "hops": [{"top_eV": 0.73, "neighbours_at_the_top_Å": "H 2.06, O 2.23, O 2.30, H 2.30, O 2.52, O 2.75", "next_site_eV": 0.35, "neighbours_there_Å": "O 2.17, O 2.18, O 2.23, O 2.27, H 2.43", "guest_moves_Å": 2.9, "film's_largest_move_Å": 1.1, "lesser_sites_passed": 2}, {"top_eV": 0.9, "top_is": "the highest point of a pull or a band, as no saddle converged", "neighbours_at_the_top_Å": "H 2.00, O 2.14, O 2.15, O 2.23, O 2.58, Si 2.75", "next_site_eV": 0.59, "neighbours_there_Å": "O 2.14, O 2.15, O 2.16, O 2.17", "guest_moves_Å": 2.3, "film's_largest_move_Å": 0.9, "lesser_sites_passed": 2}, {"top_eV": 0.92, "neighbours_at_the_top_Å": "H 2.13, O 2.19, O 2.28, O 2.42, O 2.54", "next_site_eV": 0.72, "neighbours_there_Å": "H 2.10, O 2.20, O 2.30, H 2.32, O 2.32, O 2.47", "guest_moves_Å": 1.4, "film's_largest_move_Å": 1.3, "lesser_sites_passed": 3}, {"top_eV": 1.04, "neighbours_at_the_top_Å": "H 2.10, O 2.15, H 2.17, O 2.53, O 2.68, O 2.69, O 2.73, Si 2.88", "next_site_eV": 0.79, "neighbours_there_Å": "H 2.03, H 2.16, O 2.19, O 2.19, O 2.36", "guest_moves_Å": 1.3, "film's_largest_move_Å": 1.5, "lesser_sites_passed": 1}, {"top_eV": 1.1, "neighbours_at_the_top_Å": "O 2.16, H 2.27, H 2.28, O 2.29, H 2.32", "next_site_eV": 0.32, "neighbours_there_Å": "O 2.18, O 2.18, O 2.20", "guest_moves_Å": 3.5, "film's_largest_move_Å": 1.2, "lesser_sites_passed": 1}, {"top_eV": 1.04, "top_is": "the highest point of a pull or a band, as no saddle converged", "neighbours_at_the_top_Å": "H 2.12, O 2.15, H 2.37", "next_site_eV": 0.58, "neighbours_there_Å": "H 2.02, H 2.02, O 2.20, O 2.22, H 2.26", "guest_moves_Å": 3.4, "film's_largest_move_Å": 0.6, "lesser_sites_passed": 2}], "film's_bonds_changed_at_the_end": "none", "lasting_change_in_the_film_eV": 0.0}}, "cell 2": {"search": "156 pulls and 13 bands met 93 sites and 16 converged saddles, in 6,511 force calls, of which the last 4,501 gained little or nothing.", "barrier_eV": {"r²SCAN": 0.94, "r²SCAN+rVV10": 1.0, "PBEsol": 1.26, "HSE06": 0.82, "DD-PBE0": 0.77}, "r²SCAN": {"lowest_site": {"film's_bonds_changed": "none", "neighbours_Å": "O 2.18, O 2.21, O 2.22, O 2.25, O 2.71", "guest's_Bader_charge_e": 0.97, "cell's_moment_μB": 4.0, "guest's_Hirshfeld_moment_μB": 3.37, "highest_filled_level": {"over_the_film's_valence_edge_eV": 3.59, "share_on_the_guest": 0.75}, "film's_strain_energy_eV": 0.75, "atoms_within_3.6_Å_of_the_guest_xyz": "O 1.13 0.79 -1.69; O -0.73 -1.06 1.80; O -1.91 -0.42 -1.05; O 2.12 0.45 0.60; O -0.39 2.25 1.45; Si 2.43 1.30 -0.79; Si -1.46 -1.63 -2.11; Si 0.52 -2.12 2.16; O 0.89 -2.91 0.81; O -2.42 2.01 -0.24; O -0.80 -2.85 -1.27; O -0.37 -0.93 -3.10; Si -2.03 2.18 1.33; Si 0.95 -0.01 -3.13; Si 2.42 0.25 2.21; Si -3.10 0.72 -0.95; O 1.76 -1.17 2.61; O -2.56 0.82 2.05; Si -2.10 -0.62 2.64; Si 0.63 -3.43 -0.72"}, "highest_top": {"distance_from_the_lowest_site_Å": 10.3, "film's_bonds_changed_since_then": "none", "neighbours_Å": "O 2.16, O 2.16", "guest's_Bader_charge_e": 0.92, "cell's_moment_μB": 4.0, "guest's_Hirshfeld_moment_μB": 3.64, "highest_filled_level": {"over_the_film's_valence_edge_eV": 2.42, "share_on_the_guest": 0.81}, "lowest_empty_level": {"over_the_film's_valence_edge_eV": 3.76, "share_on_the_guest": 0.65}, "film's_strain_energy_eV": 0.54, "atoms_within_3.6_Å_of_the_guest_xyz": "O 1.88 -0.88 -0.59; O 1.47 0.32 1.55; H -2.11 -1.44 0.07; H -1.08 -2.29 -1.13; Si 2.75 -0.07 0.59; H -0.11 0.14 -2.86; H -1.71 0.76 -2.35; C -1.91 -2.40 -0.43; O 0.25 2.41 2.25; Si 1.12 1.22 2.90; C -1.15 0.29 -3.17; Si 2.28 -2.25 -1.49"}, "hops": [{"top_eV": 0.33, "neighbours_at_the_top_Å": "O 2.17, O 2.21, O 2.25, O 2.48, O 2.66", "next_site_eV": 0.2, "neighbours_there_Å": "O 2.18, O 2.21, O 2.24, O 2.28, O 2.63", "guest_moves_Å": 0.2, "film's_largest_move_Å": 1.9}, {"top_eV": 0.37, "neighbours_at_the_top_Å": "O 2.15, O 2.20, O 2.26, O 2.30, O 2.60", "next_site_eV": 0.03, "neighbours_there_Å": "O 2.12, O 2.15, O 2.20, O 2.21", "guest_moves_Å": 1.2, "film's_largest_move_Å": 1.3, "lesser_sites_passed": 2}, {"top_eV": 0.66, "neighbours_at_the_top_Å": "O 2.13, O 2.28, O 2.52", "next_site_eV": 0.38, "neighbours_there_Å": "O 2.24, H 2.26, O 2.27, O 2.28", "guest_moves_Å": 2.4, "film's_largest_move_Å": 1.7, "lesser_sites_passed": 3}, {"top_eV": 0.83, "neighbours_at_the_top_Å": "H 2.06, H 2.08, H 2.21, O 2.21, O 2.49", "next_site_eV": 0.15, "neighbours_there_Å": "O 2.15, O 2.21, O 2.21", "guest_moves_Å": 4.6, "film's_largest_move_Å": 0.6, "lesser_sites_passed": 3}, {"top_eV": 0.8, "neighbours_at_the_top_Å": "H 2.10, O 2.18, O 2.19, O 2.69", "next_site_eV": 0.61, "neighbours_there_Å": "H 2.07, O 2.16, O 2.20, O 2.61", "guest_moves_Å": 1.7, "film's_largest_move_Å": 0.4}, {"top_eV": 0.94, "neighbours_at_the_top_Å": "O 2.16, O 2.16", "next_site_eV": 0.8, "neighbours_there_Å": "O 2.17, O 2.26, H 2.33, H 2.39", "guest_moves_Å": 2.2, "film's_largest_move_Å": 1.0, "lesser_sites_passed": 2}], "film's_bonds_changed_at_the_end": "none", "lasting_change_in_the_film_eV": 0.0}}, "cell 3": {"search": "183 pulls and 5 bands met 127 sites and 24 converged saddles, in 6,951 force calls, of which the last 4,234 gained little or nothing.", "barrier_eV": {"r²SCAN": 0.93, "r²SCAN+rVV10": 0.93, "PBEsol": 1.01, "HSE06": 0.93, "DD-PBE0": 0.85}, "r²SCAN": {"lowest_site": {"film's_bonds_changed": "none", "neighbours_Å": "O 2.18, O 2.25, O 2.30, O 2.31", "guest's_Bader_charge_e": 0.95, "cell's_moment_μB": 4.0, "guest's_Hirshfeld_moment_μB": 3.48, "highest_filled_level": {"over_the_film's_valence_edge_eV": 2.92, "share_on_the_guest": 0.79}, "film's_strain_energy_eV": 0.73, "atoms_within_3.6_Å_of_the_guest_xyz": "O -0.62 1.20 -1.71; O 0.02 -1.46 1.72; O -1.73 0.81 1.28; O 1.38 -0.25 -1.84; H 2.21 1.28 1.24; Si 0.85 1.19 -2.48; O -2.43 -1.63 0.70; Si -2.96 -0.09 0.61; Si -1.18 -2.52 1.22; O -3.02 0.41 -0.93; Si -2.25 1.30 -2.05; Si -1.28 1.57 2.69; Si 0.34 -0.95 3.28; O 1.74 2.39 -1.88; O -0.64 -3.47 0.05; O -0.37 0.48 3.48"}, "highest_top": {"distance_from_the_lowest_site_Å": 9.8, "film's_bonds_changed_since_then": "none", "neighbours_Å": "O 2.18, O 2.20, O 2.48, O 2.54", "guest's_Bader_charge_e": 0.95, "cell's_moment_μB": 4.0, "guest's_Hirshfeld_moment_μB": 3.51, "highest_filled_level": {"over_the_film's_valence_edge_eV": 2.97, "share_on_the_guest": 0.87}, "lowest_empty_level": {"over_the_film's_valence_edge_eV": 4.17, "share_on_the_guest": 0.78}, "film's_strain_energy_eV": 0.8, "atoms_within_3.6_Å_of_the_guest_xyz": "O 0.16 1.87 1.11; O 1.35 -1.68 0.44; O 0.21 -1.68 -1.81; O -1.98 -1.50 -0.54; O -1.17 0.29 2.64; Si 1.63 -2.15 -1.14; H 0.54 2.19 -2.04; Si -0.17 1.56 2.71; Si -1.35 -2.17 -1.88; Si 0.15 3.25 0.15; Si 1.78 -1.86 2.03; C 1.07 2.89 -1.39; H 2.88 -0.15 -1.82; H 2.06 2.47 -1.17; O 0.44 -1.79 2.92; Si -1.09 -1.28 3.05; O -2.03 -2.10 2.03"}, "hops": [{"top_eV": 0.26, "neighbours_at_the_top_Å": "O 2.14, O 2.17, O 2.24", "next_site_eV": 0.03, "neighbours_there_Å": "O 2.19, O 2.20, O 2.25, O 2.37", "guest_moves_Å": 1.7, "film's_largest_move_Å": 0.9, "lesser_sites_passed": 1}, {"top_eV": 0.71, "neighbours_at_the_top_Å": "O 2.20, O 2.22, O 2.58, O 2.69", "next_site_eV": 0.19, "neighbours_there_Å": "O 2.16, O 2.17, O 2.22", "guest_moves_Å": 2.0, "film's_largest_move_Å": 0.7}, {"top_eV": 0.61, "neighbours_at_the_top_Å": "O 2.21, O 2.21, H 2.29, H 2.34", "next_site_eV": 0.21, "neighbours_there_Å": "O 2.22, O 2.23, O 2.24, O 2.56", "guest_moves_Å": 2.5, "film's_largest_move_Å": 1.3, "lesser_sites_passed": 2}, {"top_eV": 0.71, "neighbours_at_the_top_Å": "H 2.13, H 2.16, O 2.26, O 2.35, O 2.51, O 2.51", "next_site_eV": 0.4, "neighbours_there_Å": "H 2.03, O 2.18, O 2.27, O 2.30", "guest_moves_Å": 3.6, "film's_largest_move_Å": 1.7, "lesser_sites_passed": 4}, {"top_eV": 0.9, "neighbours_at_the_top_Å": "O 2.11, O 2.13, O 2.22, O 2.52, O 2.54", "next_site_eV": 0.48, "neighbours_there_Å": "O 2.17, O 2.24, O 2.31, O 2.59, O 2.60", "guest_moves_Å": 3.4, "film's_largest_move_Å": 1.8, "lesser_sites_passed": 3}, {"top_eV": 0.93, "neighbours_at_the_top_Å": "O 2.18, O 2.20, O 2.48, O 2.54", "next_site_eV": 0.8, "neighbours_there_Å": "H 2.10, O 2.23, O 2.26, O 2.29", "guest_moves_Å": 1.5, "film's_largest_move_Å": 1.8, "lesser_sites_passed": 1}], "film's_bonds_changed_at_the_end": "none", "lasting_change_in_the_film_eV": 0.0}}, "cell 4": {"search": "137 pulls and 6 bands met 115 sites and 20 converged saddles, in 6,304 force calls, of which the last 4,004 gained little or nothing.", "barrier_eV": {"r²SCAN": 1.16, "r²SCAN+rVV10": 1.21, "PBEsol": 1.19, "HSE06": 1.07, "DD-PBE0": 1.05}, "r²SCAN": {"lowest_site": {"film's_bonds_changed": "none", "neighbours_Å": "O 2.15, O 2.18, O 2.26, O 2.31", "guest's_Bader_charge_e": 0.96, "cell's_moment_μB": 4.0, "guest's_Hirshfeld_moment_μB": 3.4, "highest_filled_level": {"over_the_film's_valence_edge_eV": 3.14, "share_on_the_guest": 0.76}, "film's_strain_energy_eV": 0.74, "atoms_within_3.6_Å_of_the_guest_xyz": "O -0.92 0.52 1.87; O 1.25 -1.02 -1.46; O -0.24 1.86 -1.26; O 0.68 -2.07 0.75; H 1.90 1.45 0.78; Si 1.88 -2.06 -0.35; C 1.87 1.32 1.86; Si 0.21 1.45 2.68; Si -1.05 1.35 -2.62; Si 0.37 -1.33 -2.82; H 2.33 0.36 2.10; O -0.28 0.09 -3.26; Si -2.51 0.10 2.22; O -2.55 0.95 -2.20; O -2.71 -1.42 1.71; O 3.20 -1.41 0.31; O -0.70 -2.46 -2.46"}, "highest_top": {"distance_from_the_lowest_site_Å": 7.0, "film's_bonds_changed_since_then": "none", "neighbours_Å": "H 2.09, H 2.10, O 2.16, H 2.24, O 2.75", "guest's_Bader_charge_e": 0.96, "cell's_moment_μB": 4.0, "guest's_Hirshfeld_moment_μB": 3.5, "highest_filled_level": {"over_the_film's_valence_edge_eV": 2.42, "share_on_the_guest": 0.78}, "lowest_empty_level": {"over_the_film's_valence_edge_eV": 4.0, "share_on_the_guest": 0.67}, "film's_strain_energy_eV": 0.54, "atoms_within_3.6_Å_of_the_guest_xyz": "H -0.31 1.74 -1.11; H 1.46 1.32 -0.72; O 0.53 -1.31 -1.63; H -0.36 1.16 1.88; C 0.76 1.92 -1.34; H 1.63 -0.14 1.90; H 0.99 -1.82 1.66; O -1.75 -1.96 -0.83; C 1.44 -1.11 2.38; Si -0.97 -1.72 -2.25; H 0.92 1.64 -2.38; C -0.80 2.16 2.00; H -1.53 2.38 1.22; H -1.92 0.54 -2.61; O 2.98 -1.36 -0.73; Si 2.09 -1.73 -2.03; H 0.74 -0.97 3.20"}, "hops": [{"top_eV": 0.59, "neighbours_at_the_top_Å": "O 2.29, O 2.29, O 2.33, O 2.34, O 2.46", "next_site_eV": 0.37, "neighbours_there_Å": "O 2.19, O 2.21, O 2.30, O 2.35", "guest_moves_Å": 1.5, "film's_largest_move_Å": 0.9}, {"top_eV": 1.14, "neighbours_at_the_top_Å": "H 2.10, H 2.10, O 2.23, H 2.25, O 2.46", "next_site_eV": 0.71, "neighbours_there_Å": "H 2.05, O 2.15, O 2.16, H 2.31", "guest_moves_Å": 4.7, "film's_largest_move_Å": 1.9, "lesser_sites_passed": 4}, {"top_eV": 1.16, "neighbours_at_the_top_Å": "H 2.09, H 2.10, O 2.16, H 2.24, O 2.75", "next_site_eV": 0.37, "neighbours_there_Å": "O 2.22, O 2.27, O 2.36, O 2.40", "guest_moves_Å": 3.9, "film's_largest_move_Å": 1.9, "lesser_sites_passed": 3}, {"top_eV": 0.84, "neighbours_at_the_top_Å": "O 2.21, O 2.59, O 2.67", "next_site_eV": 0.59, "neighbours_there_Å": "O 2.17, O 2.19, H 2.34", "guest_moves_Å": 2.6, "film's_largest_move_Å": 1.4, "lesser_sites_passed": 2}, {"top_eV": 1.05, "top_is": "the highest point of a pull or a band, as no saddle converged", "neighbours_at_the_top_Å": "H 2.10, H 2.18, O 2.29", "next_site_eV": 0.1, "neighbours_there_Å": "O 2.14, O 2.19, O 2.23", "guest_moves_Å": 2.0, "film's_largest_move_Å": 0.8, "lesser_sites_passed": 1}, {"top_eV": 0.81, "top_is": "the highest point of a pull or a band, as no saddle converged", "neighbours_at_the_top_Å": "O 2.24, O 2.28, O 2.44", "next_site_eV": 0.58, "neighbours_there_Å": "O 2.11, O 2.21, H 2.31, H 2.33, O 2.78", "guest_moves_Å": 1.2, "film's_largest_move_Å": 0.9}], "film's_bonds_changed_at_the_end": "none", "lasting_change_in_the_film_eV": 0.0}}}, "run_times": ["further relaxations at one charge, in r²SCAN at the searches' cutoff, in our DFT code, 4 runs (145 atoms): 147 to 207 s each on one H100.", "a stretch of the search for hops, in r²SCAN at the searches' cutoff, in our DFT code, 5 runs (145 atoms): 660 to 4,229 s each on one H100.", "bands that could complete a lower chain, in r²SCAN at the searches' cutoff, in our DFT code, 3 runs (145 atoms): 101 to 169 s each on one H100.", "single points in r²SCAN, with the search for lower states, in our DFT code, 12 runs (144 to 145 atoms): 164 to 1,074 s each on 8 vCPUs (AMD EPYC 9755).", "single points in r²SCAN, then r²SCAN+rVV10, then PBEsol, with the search for lower states, in our DFT code, 12 runs (145 atoms): 198 to 345 s each on 8 vCPUs (AMD EPYC 9755).", "single points in HSE06, then DD-PBE0, with the search for lower states, in our DFT code, 12 runs (145 atoms): 35 to 64 s each on one H100.", "relaxations of the film with the guest taken out, in r²SCAN at the searches' cutoff, in our DFT code, 4 runs (144 atoms): 208 to 353 s each on 4 vCPUs (AMD EPYC 9755)."]}